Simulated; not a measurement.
{"formula": "YZrO3", "space_group": "C2", "property": "spin–orbit splittings at the band edges", "method": {"name": "r²SCAN with spin–orbit coupling", "program": "dft", "known_error": "In our tests on 11 semiconductors with no atom heavier than tellurium, r²SCAN's split-off energies were typically 5% under the measured ones (in Carrier and Wei, arXiv:cond-mat/0403409), while its gaps are usually too narrow, and its spin splittings have had only one test against measurement (Sakano et al., arXiv:1205.3005)."}, "notes": ["The bands, and so the gap, were made self-consistent with spin–orbit coupling, with no atom moved.", "Coordinates of k are in the reciprocal axes of the conventional cell."], "caution": "The crystal's structure or ground state is in some doubt; see the notes after the results.", "values": {"r²SCAN_gap_without_the_coupling_eV": 0.69, "r²SCAN_gap_with_the_coupling_eV": 0.69, "valence_top_at": "near k = (0.83, 0, −0.5)", "conduction_bottom_at": "zone-boundary point k = (1, 0, 0)", "valence_spin_splitting_meV": 3, "valence_spin_splitting_coefficient_α_eV_Å": "under 0.05", "conduction_spin_splitting_meV": 0, "conduction_spin_splitting_coefficient_α_eV_Å": "under 0.05"}, "structure": {"cell": {"a": 14.656, "b": 10.292, "c": 10.336, "beta": 134.8}, "sites": [["Y", "2a", 0, 0, 0], ["Y", "2a", 0, 0.4982, 0], ["Y", "4c", 0.0213, 0.2134, 0.7583], ["Y", "4c", 0.0207, 0.7142, 0.2826], ["Y", "4c", 0.2316, 0.9823, 0.461], ["Zr", "2b", 0, 0.4646, 0.5], ["Zr", "2b", 0, 0.968, 0.5], ["Zr", "4c", 0.2286, 0.4822, 0.9979], ["Zr", "4c", 0.2363, 0.7163, 0.7608], ["Zr", "4c", 0.2386, 0.215, 0.7173], ["O", "4c", 0.1135, 0.8464, 0.2172], ["O", "4c", 0.1161, 0.3515, 0.0067], ["O", "4c", 0.1187, 0.338, 0.4819], ["O", "4c", 0.1232, 0.1407, 0.2397], ["O", "4c", 0.1254, 0.5916, 0.5353], ["O", "4c", 0.1281, 0.6257, 0.9997], ["O", "4c", 0.1304, 0.086, 0.7255], ["O", "4c", 0.1304, 0.8399, 0.786], ["O", "4c", 0.1444, 0.5833, 0.2758], ["O", "4c", 0.1478, 0.8501, 0.5417], ["O", "4c", 0.1502, 0.0765, 0.0107], ["O", "4c", 0.1603, 0.3518, 0.7804]], "relaxed_in": "r²SCAN", "starting_structure": "a calculated one from the Alexandria database"}, "ground_state": {"method": "r²SCAN", "program": "dft", "energy_above_hull_meV_per_atom": 87, "magnetic_order": "none"}, "notes_on_the_results": {"notes": ["Without the coupling, neither edge is a threefold level that lies clear of the other bands, so no split-off energy is given.", "Spins at the valence edge: the band's two branches lie 3.4 meV apart. The edge lies 0.101 Å⁻¹ from the zone-boundary point k = (1, 0, −0.5), where time reversal makes them meet, and under 1 meV higher than the band there. Near that point they have no splitting that is linear in k, or one with a coefficient under 0.05 eV Å. The fit gives about 0.022, which is too small to be resolved here.", "Spins at the conduction edge: the band's two branches lie within 1 meV of each other. Near the zone-boundary point k = (1, 0, 0) they have no splitting that is linear in k, or one with a coefficient under 0.05 eV Å. The fit gives about 0.020, which is too small to be resolved here.", "The remaining notes are on the crystal's structure and ground state.", "Learned potentials relaxed some other structures of this formula and put them higher, and DFT didn't calculate them, so one may still be lower.", "At its size, the gap in r²SCAN is typically 20 to 40% too narrow, by our tests, and can be under half the real one."]}, "run_times": {"this_property": ["r²SCAN+SOC single point with band energies (40 atoms, 3×3×3 k-mesh, with a search for the band edges over many further k-points): 3.8 min on 16 vCPUs (AMD EPYC)."]}}